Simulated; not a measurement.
{"formula": "Y3Pd3Ag2", "space_group": "P6_3/mcm", "property": "plasma frequency and Fermi velocity", "method": {"name": "r²SCAN", "program": "The DFT code and BoltzTraP2 26.3.1", "known_error": "In our tests on 28 metals, its plasma frequencies missed the measured ones by 13% in the median and were mostly too high, most of all in the magnets Fe and FeSn, at 1.7 and 2.6 times the measured."}, "notes": ["BoltzTraP2 interpolated the bands from 884 irreducible k-points. The sums over the Fermi surface are at 300 K, without spin–orbit coupling. The plasma frequency is Drude's, unscreened. All electrons are taken to have one mean free path λ, which isn't calculated. Correlations that make electrons heavier are left out."], "values": {"plasma_frequency_eV": 3.42, "rms_fermi_velocity_1e5_m_per_s": 3.91, "resistivity_times_mean_free_path_1e-16_ohm_m2": 17.6, "lowest_plasma_frequency_eV": 3.0, "highest_plasma_frequency_eV": 4.14, "resistivity_times_mean_free_path_along_best_axis_1e-16_ohm_m2": 11.6, "resistivity_times_mean_free_path_along_worst_axis_1e-16_ohm_m2": 23.7}, "structure": {"cell": {"a": 8.403, "c": 5.625}, "sites": [["Y", "6g", 0.2833, 0, 0.25], ["Pd", "6g", 0.62, 0, 0.25], ["Ag", "4d", "1/3", "2/3", 0]], "relaxed_in": "r²SCAN", "starting_structure": "a calculated one from the Alexandria database"}, "ground_state": {"method": "r²SCAN", "program": "dft", "energy_above_hull_meV_per_atom": 91, "magnetic_order": "none"}, "notes_on_the_results": {"notes": ["The plasma frequency is 3.00 eV in the ab plane and 4.14 along c, with a root mean square of 3.42. On their own k-mesh, these sums have 0.63 states per eV and atom at the Fermi level.", "The resistivity times λ is 23.7 × 10⁻¹⁶ Ω m² in the ab plane and 11.6 along c, with a harmonic mean of 17.6."]}, "run_times": {"this_property": ["r²SCAN single point with band energies, 10 runs (16 atoms, 175 k-points): from 9 s (bands at 35 k-points) to 41 s (bands at 320 k-points) on 16 vCPUs, summing to 3.8 min.", "BoltzTraP2, band interpolation and Boltzmann transport, 5 runs (16 atoms, 7 bands): from 2 s (35 irreducible k-points) to 9 s (884 irreducible k-points) on 4 vCPUs (AMD EPYC), summing to 23 s.", "Together these used 62 vCPU-minutes."]}}